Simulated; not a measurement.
{"formula": "Ga5Sn", "space_group": "Cmmm", "property": "Bader charges", "method": {"name": "r²SCAN, with Bader's analysis of the density", "program": "our DFT code", "known_error": "In our tests on over 100 crystals, our DFT code's and VASP's mean charges of an element differed by 0.01 e in the median, and by about 0.3 e at most, in perchlorates, where our DFT code's match a calculation with all the electrons."}, "notes": ["A Bader charge is not an oxidation state: in a salt it's usually smaller, and in an alloy it also counts how the atoms share the space.", "Our own script averages the atoms' charges, and gives any maximum of the density on a bond between two like atoms of a non-metal or metalloid to those atoms.", "Electrons between the atoms, as in an electride, count as an atom's unless the density has a maximum there.", "The values leave out spin–orbit coupling.", "The remaining notes are on the crystal's structure and ground state.", "r²SCAN puts grey tin, the reference for Sn, about 0.1 eV per atom too far below white tin, the metal (against the real difference in Mehl et al., arXiv:2010.07168). So a metal's formation energy can be about 0.1 eV too high for each Sn atom, as our fit to measured intermetallics also finds, with a wide scatter. That changes its energy above the hull only where elemental Sn is a competing phase."], "structure": {"cell": {"a": 4.806, "b": 12.269, "c": 4.009}, "sites": [["Ga", "2a", 0, 0, 0], ["Ga", "4i", 0, 0.3164, 0], ["Ga", "4j", 0, 0.1641, 0.5], ["Sn", "2c", 0.5, 0, 0.5]], "relaxed_in": "r²SCAN", "starting_structure": "a calculated one from the Alexandria database"}, "values": {"mean_charges_e": {"Ga": -0.01, "Sn": 0.03}, "mean_basin_volumes_Å3": {"Ga": 18.8, "Sn": 24.1}}, "ground_state": {"method": "r²SCAN", "program": "our DFT code", "energy_above_hull_meV_per_atom": 171, "magnetic_order": "none"}, "run_times": {"this_property": ["Our DFT code, r²SCAN single point with Bader charges (6 atoms, 720 k-points): 16 s on 4 vCPUs (AMD EPYC)."]}}